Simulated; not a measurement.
{"series": "Core levels after adsorption of SiH(NMe2)3 on the bare (100) faces of group IV", "what_changes": "the crystal", "about": "These values are gathered from the members' own records, and the series may have further members that aren't given here. A pair of members is compared in the methods that have both. The methods disagree on it if two put it in opposite orders, each by more than any stated margin, and it's otherwise too close to tell if one is within that margin. Signs are counted likewise. A percentage is null where the mean size is within the margin. Agreement between methods doesn't show that they're right.", "quantities": [{"quantity": "Si 2p3/2 binding energy from the clean face's vacuum level, in eV", "methods_and_checks": ["Plane-wave PAW DFT in VASP 6.6.1, as the difference of total energies with and without a core hole, corrected on a surface for the hole's periodic images. Each functional takes the same structure, which r²SCAN+rVV10 in our DFT code relaxed, mostly from a learned potential's proposal. Each element's binding energies are tied to one measured line, so the functionals' agreement on their size shows little, and it's their changes between members that test them. The runs have a frozen core, and on our test molecules r²SCAN's 2p shifts of Al, Si, P and S were on average 6 to 7% larger than all-electron PySCF's, by up to 0.6 eV, and some metals' were off by as large a share or more. A small shift whose initial- and final-state parts nearly cancel can be off by a larger one. A member with unlike atoms of an element gives the sort that its note names. Unless the quantity names an element, that atom can be of another element from one member to the next, as the one that binds comes first. Outside metals each face has its own zero, its vacuum level, so a change of binding energy between faces includes that of their potentials, and spectra wouldn't show it as it stands. Members can differ in their site and coverage, and their own records have the known errors."], "members": [{"member": "bare Si(100), with buckled dimers (p(2×2))", "note": "2p3/2 of Si in SiH(NMe2)3, bonded to H and 3 N; its sort is unchecked against measurements", "r²SCAN": 108.05, "HSE06": 108.12, "PBEsol": 107.79}, {"member": "bare Ge(100), with buckled dimers (p(2×2))", "note": "2p3/2 of Si in SiH(NMe2)3, bonded to H and 3 N; its sort is unchecked against measurements", "r²SCAN": 107.44, "HSE06": 107.46, "PBEsol": 107.21}], "agreement": {"margin": 0.1, "all methods": {"on_each_member's_sign": {"agree": 2, "disagree": 0}, "on_each_pair's_order": {"agree": 1, "disagree": 0}}, "HSE06 against r²SCAN": {"on_each_member's_sign": {"agree": 2, "disagree": 0}, "on_each_pair's_order": {"agree": 1, "disagree": 0}, "mean_difference": 0.045, "mean_absolute_difference_as_percent_of_the_mean_size": 0.0, "mean_absolute_difference_in_changes_between_members_as_percent_of_their_mean_size": 8.2}, "PBEsol against r²SCAN": {"on_each_member's_sign": {"agree": 2, "disagree": 0}, "on_each_pair's_order": {"agree": 1, "disagree": 0}, "mean_difference": -0.245, "mean_absolute_difference_as_percent_of_the_mean_size": 0.2, "mean_absolute_difference_in_changes_between_members_as_percent_of_their_mean_size": 4.9}}}, {"quantity": "shift from free SiH(NMe2)3's Si bonded to H and 3 N, in eV", "methods_and_checks": ["Plane-wave PAW DFT in VASP 6.6.1, as the difference of total energies with and without a core hole, corrected on a surface for the hole's periodic images. Each functional takes the same structure, which r²SCAN+rVV10 in our DFT code relaxed, mostly from a learned potential's proposal. Each element's binding energies are tied to one measured line, so the functionals' agreement on their size shows little, and it's their changes between members that test them. The runs have a frozen core, and on our test molecules r²SCAN's 2p shifts of Al, Si, P and S were on average 6 to 7% larger than all-electron PySCF's, by up to 0.6 eV, and some metals' were off by as large a share or more. A small shift whose initial- and final-state parts nearly cancel can be off by a larger one. A member with unlike atoms of an element gives the sort that its note names. Unless the quantity names an element, that atom can be of another element from one member to the next, as the one that binds comes first. Outside metals each face has its own zero, its vacuum level, so a change of binding energy between faces includes that of their potentials, and spectra wouldn't show it as it stands. Members can differ in their site and coverage, and their own records have the known errors."], "members": [{"member": "bare Si(100), with buckled dimers (p(2×2))", "note": "2p3/2 of Si in SiH(NMe2)3, bonded to H and 3 N; counted from free SiH(NMe2)3's Si bonded to H and 3 N; its sort is unchecked against measurements", "r²SCAN": 1.89, "HSE06": 1.92, "PBEsol": 1.7}, {"member": "bare Ge(100), with buckled dimers (p(2×2))", "note": "2p3/2 of Si in SiH(NMe2)3, bonded to H and 3 N; counted from free SiH(NMe2)3's Si bonded to H and 3 N; its sort is unchecked against measurements", "r²SCAN": 1.28, "HSE06": 1.26, "PBEsol": 1.13}], "agreement": {"margin": 0.1, "all methods": {"on_each_member's_sign": {"agree": 2, "disagree": 0}, "on_each_pair's_order": {"agree": 1, "disagree": 0}}, "HSE06 against r²SCAN": {"on_each_member's_sign": {"agree": 2, "disagree": 0}, "on_each_pair's_order": {"agree": 1, "disagree": 0}, "mean_difference": 0.005, "mean_absolute_difference_as_percent_of_the_mean_size": 1.6, "mean_absolute_difference_in_changes_between_members_as_percent_of_their_mean_size": 8.2}, "PBEsol against r²SCAN": {"on_each_member's_sign": {"agree": 2, "disagree": 0}, "on_each_pair's_order": {"agree": 1, "disagree": 0}, "mean_difference": -0.17, "mean_absolute_difference_as_percent_of_the_mean_size": 10.7, "mean_absolute_difference_in_changes_between_members_as_percent_of_their_mean_size": 6.6}}}, {"quantity": "N 1s binding energy from the clean face's vacuum level, in eV", "methods_and_checks": ["Plane-wave PAW DFT in VASP 6.6.1, as the difference of total energies with and without a core hole, corrected on a surface for the hole's periodic images. Each functional takes the same structure, which r²SCAN+rVV10 in our DFT code relaxed, mostly from a learned potential's proposal. Each element's binding energies are tied to one measured line, so the functionals' agreement on their size shows little, and it's their changes between members that test them. The runs have a frozen core, and on our test molecules r²SCAN's 2p shifts of Al, Si, P and S were on average 6 to 7% larger than all-electron PySCF's, by up to 0.6 eV, and some metals' were off by as large a share or more. A small shift whose initial- and final-state parts nearly cancel can be off by a larger one. A member with unlike atoms of an element gives the sort that its note names. Unless the quantity names an element, that atom can be of another element from one member to the next, as the one that binds comes first. Outside metals each face has its own zero, its vacuum level, so a change of binding energy between faces includes that of their potentials, and spectra wouldn't show it as it stands. Members can differ in their site and coverage, and their own records have the known errors."], "members": [{"member": "bare Si(100), with buckled dimers (p(2×2))", "note": "1s of N in SiH(NMe2)3, bonded to 2 C and Si, and to Si of the surface; its sort is unchecked against measurements", "r²SCAN": 405.94, "HSE06": 406.0, "PBEsol": 405.9}, {"member": "bare Ge(100), with buckled dimers (p(2×2))", "note": "1s of N in SiH(NMe2)3, bonded to 2 C and Si, and to Ge of the surface; its sort is unchecked against measurements", "r²SCAN": 405.1, "HSE06": 405.12, "PBEsol": 405.1}], "agreement": {"margin": 0.1, "all methods": {"on_each_member's_sign": {"agree": 2, "disagree": 0}, "on_each_pair's_order": {"agree": 1, "disagree": 0}}, "HSE06 against r²SCAN": {"on_each_member's_sign": {"agree": 2, "disagree": 0}, "on_each_pair's_order": {"agree": 1, "disagree": 0}, "mean_difference": 0.04, "mean_absolute_difference_as_percent_of_the_mean_size": 0.0, "mean_absolute_difference_in_changes_between_members_as_percent_of_their_mean_size": 4.8}, "PBEsol against r²SCAN": {"on_each_member's_sign": {"agree": 2, "disagree": 0}, "on_each_pair's_order": {"agree": 1, "disagree": 0}, "mean_difference": -0.02, "mean_absolute_difference_as_percent_of_the_mean_size": 0.0, "mean_absolute_difference_in_changes_between_members_as_percent_of_their_mean_size": 4.8}}}, {"quantity": "shift from free SiH(NMe2)3's N bonded to 2 C and Si, in eV", "methods_and_checks": ["Plane-wave PAW DFT in VASP 6.6.1, as the difference of total energies with and without a core hole, corrected on a surface for the hole's periodic images. Each functional takes the same structure, which r²SCAN+rVV10 in our DFT code relaxed, mostly from a learned potential's proposal. Each element's binding energies are tied to one measured line, so the functionals' agreement on their size shows little, and it's their changes between members that test them. The runs have a frozen core, and on our test molecules r²SCAN's 2p shifts of Al, Si, P and S were on average 6 to 7% larger than all-electron PySCF's, by up to 0.6 eV, and some metals' were off by as large a share or more. A small shift whose initial- and final-state parts nearly cancel can be off by a larger one. A member with unlike atoms of an element gives the sort that its note names. Unless the quantity names an element, that atom can be of another element from one member to the next, as the one that binds comes first. Outside metals each face has its own zero, its vacuum level, so a change of binding energy between faces includes that of their potentials, and spectra wouldn't show it as it stands. Members can differ in their site and coverage, and their own records have the known errors."], "members": [{"member": "bare Si(100), with buckled dimers (p(2×2))", "note": "1s of N in SiH(NMe2)3, bonded to 2 C and Si, and to Si of the surface; counted from free SiH(NMe2)3's N bonded to 2 C and Si; its sort is unchecked against measurements", "r²SCAN": 2.2, "HSE06": 2.21, "PBEsol": 1.99}, {"member": "bare Ge(100), with buckled dimers (p(2×2))", "note": "1s of N in SiH(NMe2)3, bonded to 2 C and Si, and to Ge of the surface; counted from free SiH(NMe2)3's N bonded to 2 C and Si; its sort is unchecked against measurements", "r²SCAN": 1.35, "HSE06": 1.33, "PBEsol": 1.19}], "agreement": {"margin": 0.1, "all methods": {"on_each_member's_sign": {"agree": 2, "disagree": 0}, "on_each_pair's_order": {"agree": 1, "disagree": 0}}, "HSE06 against r²SCAN": {"on_each_member's_sign": {"agree": 2, "disagree": 0}, "on_each_pair's_order": {"agree": 1, "disagree": 0}, "mean_difference": -0.005, "mean_absolute_difference_as_percent_of_the_mean_size": 0.8, "mean_absolute_difference_in_changes_between_members_as_percent_of_their_mean_size": 3.5}, "PBEsol against r²SCAN": {"on_each_member's_sign": {"agree": 2, "disagree": 0}, "on_each_pair's_order": {"agree": 1, "disagree": 0}, "mean_difference": -0.185, "mean_absolute_difference_as_percent_of_the_mean_size": 10.4, "mean_absolute_difference_in_changes_between_members_as_percent_of_their_mean_size": 5.9}}}, {"quantity": "C 1s binding energy from the clean face's vacuum level, in eV", "methods_and_checks": ["Plane-wave PAW DFT in VASP 6.6.1, as the difference of total energies with and without a core hole, corrected on a surface for the hole's periodic images. Each functional takes the same structure, which r²SCAN+rVV10 in our DFT code relaxed, mostly from a learned potential's proposal. Each element's binding energies are tied to one measured line, so the functionals' agreement on their size shows little, and it's their changes between members that test them. The runs have a frozen core, and on our test molecules r²SCAN's 2p shifts of Al, Si, P and S were on average 6 to 7% larger than all-electron PySCF's, by up to 0.6 eV, and some metals' were off by as large a share or more. A small shift whose initial- and final-state parts nearly cancel can be off by a larger one. A member with unlike atoms of an element gives the sort that its note names. Unless the quantity names an element, that atom can be of another element from one member to the next, as the one that binds comes first. Outside metals each face has its own zero, its vacuum level, so a change of binding energy between faces includes that of their potentials, and spectra wouldn't show it as it stands. Members can differ in their site and coverage, and their own records have the known errors."], "members": [{"member": "bare Si(100), with buckled dimers (p(2×2))", "note": "1s of C in SiH(NMe2)3, bonded to 3 H and N; its sort is unchecked against measurements", "r²SCAN": 292.66, "HSE06": 292.66, "PBEsol": 292.49}, {"member": "bare Ge(100), with buckled dimers (p(2×2))", "note": "1s of C in SiH(NMe2)3, bonded to 3 H and N; its sort is unchecked against measurements", "r²SCAN": 292.15, "HSE06": 292.13, "PBEsol": 292.01}], "agreement": {"margin": 0.1, "all methods": {"on_each_member's_sign": {"agree": 2, "disagree": 0}, "on_each_pair's_order": {"agree": 1, "disagree": 0}}, "HSE06 against r²SCAN": {"on_each_member's_sign": {"agree": 2, "disagree": 0}, "on_each_pair's_order": {"agree": 1, "disagree": 0}, "mean_difference": -0.01, "mean_absolute_difference_as_percent_of_the_mean_size": 0.0, "mean_absolute_difference_in_changes_between_members_as_percent_of_their_mean_size": 3.9}, "PBEsol against r²SCAN": {"on_each_member's_sign": {"agree": 2, "disagree": 0}, "on_each_pair's_order": {"agree": 1, "disagree": 0}, "mean_difference": -0.155, "mean_absolute_difference_as_percent_of_the_mean_size": 0.1, "mean_absolute_difference_in_changes_between_members_as_percent_of_their_mean_size": 5.9}}}, {"quantity": "shift from free SiH(NMe2)3's C bonded to 3 H and N, in eV", "methods_and_checks": ["Plane-wave PAW DFT in VASP 6.6.1, as the difference of total energies with and without a core hole, corrected on a surface for the hole's periodic images. Each functional takes the same structure, which r²SCAN+rVV10 in our DFT code relaxed, mostly from a learned potential's proposal. Each element's binding energies are tied to one measured line, so the functionals' agreement on their size shows little, and it's their changes between members that test them. The runs have a frozen core, and on our test molecules r²SCAN's 2p shifts of Al, Si, P and S were on average 6 to 7% larger than all-electron PySCF's, by up to 0.6 eV, and some metals' were off by as large a share or more. A small shift whose initial- and final-state parts nearly cancel can be off by a larger one. A member with unlike atoms of an element gives the sort that its note names. Unless the quantity names an element, that atom can be of another element from one member to the next, as the one that binds comes first. Outside metals each face has its own zero, its vacuum level, so a change of binding energy between faces includes that of their potentials, and spectra wouldn't show it as it stands. Members can differ in their site and coverage, and their own records have the known errors."], "members": [{"member": "bare Si(100), with buckled dimers (p(2×2))", "note": "1s of C in SiH(NMe2)3, bonded to 3 H and N; counted from free SiH(NMe2)3's C bonded to 3 H and N; its sort is unchecked against measurements", "r²SCAN": 1.53, "HSE06": 1.52, "PBEsol": 1.37}, {"member": "bare Ge(100), with buckled dimers (p(2×2))", "note": "1s of C in SiH(NMe2)3, bonded to 3 H and N; counted from free SiH(NMe2)3's C bonded to 3 H and N; its sort is unchecked against measurements", "r²SCAN": 1.02, "HSE06": 0.99, "PBEsol": 0.89}], "agreement": {"margin": 0.1, "all methods": {"on_each_member's_sign": {"agree": 2, "disagree": 0}, "on_each_pair's_order": {"agree": 1, "disagree": 0}}, "HSE06 against r²SCAN": {"on_each_member's_sign": {"agree": 2, "disagree": 0}, "on_each_pair's_order": {"agree": 1, "disagree": 0}, "mean_difference": -0.02, "mean_absolute_difference_as_percent_of_the_mean_size": 1.6, "mean_absolute_difference_in_changes_between_members_as_percent_of_their_mean_size": 3.9}, "PBEsol against r²SCAN": {"on_each_member's_sign": {"agree": 2, "disagree": 0}, "on_each_pair's_order": {"agree": 1, "disagree": 0}, "mean_difference": -0.145, "mean_absolute_difference_as_percent_of_the_mean_size": 11.4, "mean_absolute_difference_in_changes_between_members_as_percent_of_their_mean_size": 5.9}}}, {"quantity": "shift from the substrate's own line, of a surface atom that the species has changed, in eV", "methods_and_checks": ["Plane-wave PAW DFT in VASP 6.6.1, as the difference of total energies with and without a core hole, corrected on a surface for the hole's periodic images. Each functional takes the same structure, which r²SCAN+rVV10 in our DFT code relaxed, mostly from a learned potential's proposal. Each element's binding energies are tied to one measured line, so the functionals' agreement on their size shows little, and it's their changes between members that test them. The runs have a frozen core, and on our test molecules r²SCAN's 2p shifts of Al, Si, P and S were on average 6 to 7% larger than all-electron PySCF's, by up to 0.6 eV, and some metals' were off by as large a share or more. A small shift whose initial- and final-state parts nearly cancel can be off by a larger one. A member with unlike atoms of an element gives the sort that its note names. Unless the quantity names an element, that atom can be of another element from one member to the next, as the one that binds comes first. Outside metals each face has its own zero, its vacuum level, so a change of binding energy between faces includes that of their potentials, and spectra wouldn't show it as it stands. Members can differ in their site and coverage, and their own records have the known errors."], "members": [{"member": "bare Si(100), with buckled dimers (p(2×2))", "note": "2p3/2 of surface Si bonded to 3 Si, and to N of the species; its sort is unchecked against measurements", "r²SCAN": 0.87, "HSE06": 0.91, "PBEsol": 0.78}, {"member": "bare Ge(100), with buckled dimers (p(2×2))", "note": "3d5/2 of surface Ge bonded to 3 Ge, and to N of the species; its sort is unchecked against measurements", "r²SCAN": 0.49, "HSE06": 0.55, "PBEsol": 0.42}], "agreement": {"margin": 0.1, "all methods": {"on_each_member's_sign": {"agree": 2, "disagree": 0}, "on_each_pair's_order": {"agree": 1, "disagree": 0}}, "HSE06 against r²SCAN": {"on_each_member's_sign": {"agree": 2, "disagree": 0}, "on_each_pair's_order": {"agree": 1, "disagree": 0}, "mean_difference": 0.05, "mean_absolute_difference_as_percent_of_the_mean_size": 7.4, "mean_absolute_difference_in_changes_between_members_as_percent_of_their_mean_size": 5.3}, "PBEsol against r²SCAN": {"on_each_member's_sign": {"agree": 2, "disagree": 0}, "on_each_pair's_order": {"agree": 1, "disagree": 0}, "mean_difference": -0.08, "mean_absolute_difference_as_percent_of_the_mean_size": 11.8, "mean_absolute_difference_in_changes_between_members_as_percent_of_their_mean_size": 5.3}}}]}